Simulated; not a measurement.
{"formula": "NaAgSiF6", "space_group": "P312", "property": "Bader charges", "method": {"name": "r²SCAN, with Bader's analysis of the density", "program": "our DFT code", "known_error": "In our tests on over 100 crystals, our DFT code's and VASP's mean charges of an element differed by 0.01 e in the median, and by about 0.3 e at most, in perchlorates, where our DFT code's match a calculation with all the electrons."}, "notes": ["A Bader charge is not an oxidation state: in a salt it's usually smaller, and in an alloy it also counts how the atoms share the space.", "Our own script averages the atoms' charges, and gives any maximum of the density on a bond between two like atoms of a non-metal or metalloid to those atoms.", "The remaining notes are on the crystal's structure and ground state.", "r²SCAN puts Cu's and Ag's filled d levels too high, so such a compound's gap is typically 1 to 2 eV too narrow, and can close."], "values": {"mean_charges_e": {"Na": 0.94, "Ag": 0.8, "Si": 3.41, "F": -0.86}, "mean_basin_volumes_Å3": {"Na": 9.9, "Ag": 21.5, "Si": 2.3, "F": 14.7}}, "structure": {"cell": {"a": 5.586, "c": 4.538}, "sites": [["Na", "1a", 0, 0, 0], ["Ag", "1d", "1/3", "2/3", 0.5], ["Si", "1f", "2/3", "1/3", 0.5], ["F", "6l", 0.4122, 0.0903, 0.7161]], "relaxed_in": "r²SCAN", "starting_structure": "a calculated one from the Alexandria database"}, "ground_state": {"method": "r²SCAN", "program": "our DFT code", "energy_above_hull_meV_per_atom": 55, "magnetic_order": "none"}, "run_times": {"this_property": ["Our DFT code, r²SCAN single point with Bader charges (9 atoms, 324 k-points): 24 s on 4 vCPUs (Intel Xeon)."]}}